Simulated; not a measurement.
{"title": "The residual resistivity of RuAl (CsCl type) with Ru on sites of Al, 2.8 for each 100 of all its sites, which is 6% of its Al sites", "composition, at.%": {"Ru": 52.8, "Al": 47.2}, "the perfect crystal": "RuAl (CsCl type), Pm-3m (221)", "series": ["The residual resistivity of RuAl (CsCl type) with Ru on sites of Al", "The residual resistivity of RuAl (CsCl type) with defects, about 3 for each 100 of all the crystal's sites", "The residual resistivity of aluminides with the other element on sites of Al, about 3 for each 100 of all the crystal's sites"], "method": "The Kubo–Greenwood formula, summed by our own script on the levels and velocities of plane-wave PAW DFT in VASP 6.6.1, in PBEsol, r²SCAN and LDA, all on structures that PBEsol relaxed at 400 eV on 2×2×2 k-points. Each method has one self-consistent run on each cell, on 8 other inequivalent k-points, at 400 eV, with a Gaussian smearing of 0.1 eV and the PBE PAW datasets Al and Ru. The moments are collinear and began parallel, but were free to turn over, and no other magnetic order was tried. Each spin's resistivity is fitted alone, and the two are combined in parallel, as if no spin flipped. PBEsol comes first, since r²SCAN tends to overestimate metals' moments. Since weak moments are easily lost, each run's charge first settled without spin, and moments of 1.2 μB on each Ru then had 20 steps of plain mixing, before Pulay's. The last relaxations began in the same way. The perfect crystal was run without spin. A periodic cell conducts perfectly by itself, so each one's conductivity, as a mean over directions, was summed with an added scattering rate η of 0.1 to 0.5 eV (a Lorentzian's half width), and fitted to 1/(ρ + aη) + cη. The result is the cells' mean ρ, and the extrapolation is our own. The atoms are at rest, so it leaves out phonons, as well as grain boundaries, surfaces, spin–orbit coupling and localisation beyond the cell.", "structures found by": "Three supercells of different shapes each had 106 Ru and 106 Al sites. In each, 6 random Al atoms were replaced by Ru. Each cell was shaken and relaxed on the learned potential PET-MAD, and PBEsol then relaxed its atoms and its cell. PBEsol relaxed it again with spin, both from there and from the unrelaxed sites, and the lower end was kept. The disorder is frozen in, and wasn't annealed. We didn't calculate whether the crystal would hold so much, or would hold it in this form, so a real film may instead have other defects, clusters or a second phase.", "our tests": "We compared about 680 of our results with about 3 defects for each 100 sites, in PBEsol, with the dilute limit by another method and program, which they needn't match exactly. In hosts with ample carriers, about 530 defects with no spin gave a median of 0.99 times that limit, with four fifths between 0.78 and 1.22 times, and all between 0.3 and 2.5. Another 70 weak scatterers, whose limit is under 5 µΩ·cm, gave 0.8 to 2.3 times, and 34 that were run with spin 0.2 to 1.9. In semimetals and other hosts with few carriers, 46 gave 0.1 to 3.3 times. That leaves out the cases that we call unresolved and ten whose guests lay in another place, and no larger amount was compared. The functionals share these errors, so their spread is no bound on them.", "lab check": "This method narrowly passed its lab check on crystals. r²SCAN (or PBEsol, for three with moments) was off by a factor of 1.32 on average, where our limit for passing is 1.35, against the measured residual resistivities of 21 crystals with 2 to 26% of vacancies or solutes. It gave 0.6 to 1.3 times the measured value, but 3.5 times for one nitride whose perfect crystal is unstable. It put in the right order all ten pairs that differ only in amount, and whose measured values differ by over 20%. None had interstitials or exchanged atoms, and none was of NiAl, TiN, Ru, Mo, Rh or Ir.", "doubts": ["Its moments began parallel, and its electrons' spins never flip. Unaligned moments or spin–orbit coupling could raise the value. r²SCAN tends to overestimate metals' moments."], "results": {"PBEsol": {"the residual resistivity, in µΩ·cm": 19.8, "the same from each cell alone, µΩ·cm": [19.2, 19.9, 20.1], "the same from η of 0.2 to 0.6 eV, µΩ·cm": 21.2, "the same for each spin alone, along the starting moments and against them, as a mean over the cells with spin, µΩ·cm": [41, 38], "the same for the perfect crystal, which should give zero, µΩ·cm": 0.2, "states at the Fermi level, per eV and atom": 0.79, "the perfect crystal's states there": 0.81, "mean and largest size of an atom's moment, μB": [0.04, 1.28], "each cell's net moment and the sum of its atoms' moments' sizes, μB": [[7.6, 7.8], [7.6, 7.7], [11.7, 11.7]]}, "r²SCAN": {"the residual resistivity, in µΩ·cm": 19.0, "the same from each cell alone, µΩ·cm": [18.9, 18.7, 19.4], "the same from η of 0.2 to 0.6 eV, µΩ·cm": 20.3, "the same for each spin alone, along the starting moments and against them, as a mean over the cells with spin, µΩ·cm": [41, 35], "the same for the perfect crystal, which should give zero, µΩ·cm": 0.2, "states at the Fermi level, per eV and atom": 0.73, "the perfect crystal's states there": 0.78, "mean and largest size of an atom's moment, μB": [0.06, 1.53], "each cell's net moment and the sum of its atoms' moments' sizes, μB": [[12.3, 12.3], [12.1, 12.1], [15.4, 15.4]]}, "LDA": {"the residual resistivity, in µΩ·cm": 21.2, "the same from each cell alone, µΩ·cm": [20.4, 21.1, 22.0], "the same from η of 0.2 to 0.6 eV, µΩ·cm": 22.7, "the same for each spin alone, along the starting moments and against them, as a mean over the cells with spin, µΩ·cm": [45, 40], "the same for the perfect crystal, which should give zero, µΩ·cm": 0.2, "states at the Fermi level, per eV and atom": 0.82, "the perfect crystal's states there": 0.81, "mean and largest size of an atom's moment, μB": [0.03, 1.14], "each cell's net moment and the sum of its atoms' moments' sizes, μB": [[6.4, 6.5], [6.4, 6.4], [9.2, 9.2]]}}, "the methods' range, as % of their mean": 11, "the resistivity over the number of defects for each 100 of all the sites, µΩ·cm": {"PBEsol": 7.0, "r²SCAN": 6.7, "LDA": 7.5}, "the relaxed cells, in PBEsol": {"density, g/cm³": 8.3, "the perfect crystal's density, g/cm³": 8.06, "swelling over the perfect crystal with as many sites, % by volume (unsure by 0.5 points or more)": 0.4, "the largest principal strain of any cell against the perfect crystal, at equal volumes, % (unsure by up to 2 points)": 0.1, "rms move of the atoms from their sites, Å": 0.03, "shortest and typical distance from an atom of the first element to the nearest of the second, Å": {"Al–Al": [2.9, 2.95], "Al–Ru": [2.53, 2.57], "Ru–Ru": [2.52, 2.95]}}, "the first cell": {"vectors, Å": [[-0.002, -11.907, 5.966], [2.979, -5.955, -11.935], [14.902, 2.98, 2.984]], "atoms, Å": [["Al", 4.43, -10.45, -7.49], ["Al", 4.48, -16.35, -4.49], ["Al", 4.48, -13.39, -4.47], ["Al", 4.48, -13.4, -1.5], ["Al", 4.45, -10.43, -4.47], ["Al", 4.43, -10.46, -1.44], ["Al", 4.46, -10.42, 1.49], ["Al", 4.47, -10.41, 4.49], ["Al", 4.46, -7.44, -4.49], ["Al", 4.44, -7.42, -1.43], ["Al", 4.46, -7.43, 1.47], ["Al", 4.46, -7.42, 4.48], ["Al", 4.47, -4.46, -7.47], ["Al", 4.48, -4.47, -4.47], ["Al", 4.47, -4.46, -1.48], ["Al", 4.49, -4.47, 1.48], ["Al", 7.46, -10.44, -7.47], ["Al", 4.47, -13.42, 1.48], ["Al", 4.48, -1.48, -1.46], ["Al", 4.45, -1.53, 1.49], ["Al", 7.45, -16.33, -4.5], ["Al", 7.42, -13.34, -4.48], ["Al", 7.44, -13.38, -1.49], ["Al", 7.45, -10.44, -1.47], ["Al", 7.45, -10.42, 1.49], ["Al", 7.44, -7.43, -7.47], ["Al", 7.45, -7.43, -1.48], ["Al", 7.45, -7.45, 1.48], ["Al", 7.46, -7.45, 4.46], ["Al", 10.42, -13.37, -4.47], ["Al", 7.46, -4.46, -7.46], ["Al", 7.45, -4.47, -4.46], ["Al", 7.45, -4.47, -1.51], ["Al", 7.45, -4.46, 1.5], ["Al", 7.49, -4.51, 4.43], ["Al", 7.43, -13.4, 1.51], ["Al", 7.45, -1.48, -1.49], ["Al", 7.44, -1.5, 1.5], ["Al", 10.45, -7.39, -7.51], ["Al", 10.43, -16.36, -4.48], ["Al", 10.43, -13.4, -1.49], ["Al", 10.45, -10.44, -4.47], ["Al", 10.46, -10.47, -1.45], ["Al", 10.43, -10.42, 1.48], ["Al", 10.42, -10.42, 4.48], ["Al", 10.43, -7.43, -4.47], ["Al", 10.46, -7.39, -1.46], ["Al", 10.45, -7.43, 1.46], ["Al", 10.43, -7.44, 4.48], ["Al", 13.44, -13.36, -4.48], ["Al", 10.42, -4.47, -4.48], ["Al", 10.43, -4.45, -1.49], ["Al", 10.43, -4.46, 1.48], ["Al", 10.41, -4.47, 4.48], ["Al", 10.45, -1.51, -4.48], ["Al", 10.44, -1.5, -1.49], ["Al", 10.47, -1.52, 1.48], ["Al", 13.41, -7.45, -7.46], ["Al", 10.45, 1.5, 1.48], ["Al", 13.42, -13.39, -1.49], ["Al", 13.39, -10.41, -4.48], ["Al", 13.4, -10.42, -1.49], ["Al", 13.39, -10.4, 1.48], ["Al", 13.4, -10.4, 4.47], ["Al", 13.42, -7.46, -4.46], ["Al", 13.42, -7.44, -1.5], ["Al", 13.41, -7.44, 1.5], ["Al", 13.41, -7.45, 4.48], ["Al", 13.41, -7.44, 7.47], ["Al", 13.41, -4.47, -7.46], ["Al", 13.41, -4.49, -4.49], ["Al", 13.42, -4.47, -1.51], ["Al", 13.41, -4.49, 1.52], ["Al", 13.42, -4.47, 4.47], ["Al", 16.39, -10.41, -4.48], ["Al", 13.43, -1.48, -4.46], ["Al", 13.41, -1.49, -1.5], ["Al", 13.4, -1.49, 1.5], ["Al", 13.39, -1.5, 4.45], ["Al", 13.39, 1.51, 1.52], ["Al", 16.38, -4.46, -7.47], ["Al", 16.36, -13.36, -1.52], ["Al", 16.39, -10.42, -1.48], ["Al", 16.39, -10.42, 1.49], ["Al", 1.48, -13.4, 1.5], ["Al", 16.38, -7.45, -4.47], ["Al", 16.39, -7.45, -1.48], ["Al", 1.49, -10.42, -1.5], ["Al", 1.49, -10.43, 1.5], ["Al", 1.49, -10.43, 4.48], ["Al", 16.39, -4.47, -4.48], ["Al", 16.4, -4.47, -1.49], ["Al", 1.5, -7.45, -1.49], ["Al", 1.48, -7.44, 1.49], ["Al", 4.46, -13.4, -7.47], ["Al", 16.39, -1.48, -4.47], ["Al", 1.48, -4.46, -1.5], ["Al", 1.48, -4.47, 1.49], ["Al", 1.49, -1.47, -1.48], ["Al", 4.47, -7.45, -10.45], ["Ru", 14.89, -2.97, 5.95], ["Ru", 2.98, -5.94, -11.91], ["Ru", 2.98, -14.88, -5.97], ["Ru", 2.98, -14.89, -2.98], ["Ru", 2.98, -11.91, -5.96], ["Ru", 2.98, -11.92, -2.98], ["Ru", 2.97, -11.93, 0.01], ["Ru", 3.0, -11.92, 2.99], ["Ru", 2.96, -8.94, -8.97], ["Ru", 4.44, -7.4, -7.53], ["Ru", 2.99, -8.93, -5.98], ["Ru", 3.01, -8.92, -2.98], ["Ru", 2.96, -8.94, 0.01], ["Ru", 2.99, -8.93, 2.98], ["Ru", 2.97, -5.94, -8.97], ["Ru", 2.98, -5.95, -5.97], ["Ru", 2.99, -5.94, -2.99], ["Ru", 2.96, -5.94, 0.0], ["Ru", 2.98, -5.95, 2.98], ["Ru", 2.98, -2.99, -5.96], ["Ru", 2.99, -2.97, -2.97], ["Ru", 2.98, -2.99, 0.0], ["Ru", 2.99, 0.0, 0.02], ["Ru", 5.96, -14.86, -5.98], ["Ru", 5.97, -14.88, -2.99], ["Ru", 5.96, -11.85, -5.96], ["Ru", 7.46, -10.22, -4.47], ["Ru", 5.97, -11.86, -2.99], ["Ru", 5.95, -11.92, 0.01], ["Ru", 5.95, -11.9, 2.99], ["Ru", 7.46, -10.41, 4.47], ["Ru", 5.95, -8.94, -8.94], ["Ru", 5.91, -8.94, -6.02], ["Ru", 7.45, -7.66, -4.46], ["Ru", 5.91, -8.94, -2.92], ["Ru", 5.96, -8.93, -0.01], ["Ru", 5.95, -8.93, 2.98], ["Ru", 5.96, -8.9, 5.97], ["Ru", 5.98, -5.94, -8.97], ["Ru", 5.98, -5.99, -5.96], ["Ru", 5.96, -6.0, -3.0], ["Ru", 5.97, -5.94, 0.0], ["Ru", 5.96, -5.97, 2.98], ["Ru", 5.97, -3.0, -5.97], ["Ru", 5.95, -2.98, -2.97], ["Ru", 5.97, -2.98, 0.0], ["Ru", 5.96, -2.98, 3.01], ["Ru", 5.96, 0.01, 0.02], ["Ru", 8.93, -14.86, -3.0], ["Ru", 8.93, -11.87, -5.96], ["Ru", 8.92, -11.87, -2.99], ["Ru", 8.94, -11.94, 0.02], ["Ru", 8.95, -11.91, 2.98], ["Ru", 9.0, -8.93, -6.02], ["Ru", 9.0, -8.94, -2.92], ["Ru", 8.95, -8.93, -0.02], ["Ru", 8.95, -8.93, 2.97], ["Ru", 8.94, -8.92, 5.98], ["Ru", 8.92, -5.94, -8.98], ["Ru", 10.43, -4.46, -7.47], ["Ru", 8.91, -5.99, -5.95], ["Ru", 8.93, -5.99, -3.0], ["Ru", 8.94, -5.94, -0.01], ["Ru", 8.96, -5.97, 2.96], ["Ru", 8.94, -2.98, -5.97], ["Ru", 8.94, -2.97, -2.99], ["Ru", 8.94, -2.97, -0.01], ["Ru", 8.95, -2.97, 2.98], ["Ru", 8.95, -0.01, 0.02], ["Ru", 11.92, -14.88, -3.0], ["Ru", 11.92, -11.92, -5.97], ["Ru", 11.92, -11.92, -2.98], ["Ru", 11.93, -11.93, 0.01], ["Ru", 11.91, -11.9, 2.98], ["Ru", 11.88, -8.92, -5.98], ["Ru", 11.89, -8.93, -2.97], ["Ru", 11.93, -8.93, -0.01], ["Ru", 11.9, -8.92, 2.98], ["Ru", 11.91, -8.92, 5.97], ["Ru", 11.94, -5.95, -8.98], ["Ru", 11.92, -5.95, -5.97], ["Ru", 11.92, -5.95, -3.0], ["Ru", 11.94, -5.94, 0.0], ["Ru", 11.92, -5.96, 2.99], ["Ru", 11.93, -5.94, 5.96], ["Ru", 11.93, -2.98, -5.97], ["Ru", 11.94, -2.99, -3.0], ["Ru", 11.95, -2.99, -0.01], ["Ru", 11.92, -2.99, 2.99], ["Ru", 11.93, 0.0, 0.0], ["Ru", 11.9, 0.0, 2.98], ["Ru", 14.88, -14.87, -2.98], ["Ru", 14.89, -11.89, -2.99], ["Ru", 14.89, -11.9, 0.01], ["Ru", 14.89, -11.89, 2.98], ["Ru", 14.89, -8.94, -5.97], ["Ru", 14.9, -8.94, -2.98], ["Ru", 14.9, -8.93, 0.0], ["Ru", 14.9, -8.94, 2.98], ["Ru", 14.9, -8.94, 5.98], ["Ru", 14.9, -5.97, -5.97], ["Ru", 14.92, -5.95, -2.98], ["Ru", 14.91, -5.94, 0.01], ["Ru", 14.91, -5.96, 2.99], ["Ru", 14.9, -5.96, 5.97], ["Ru", 14.91, -2.97, -5.96], ["Ru", 14.91, -2.98, -2.98], ["Ru", 1.46, -4.44, -4.44], ["Ru", 14.89, -2.98, 0.01], ["Ru", 14.9, -2.98, 2.97], ["Ru", 14.88, 0.01, 0.01], ["Ru", 14.89, 0.0, 2.98]]}, "run_times": ["relaxations with the learned potential PET-MAD, and not DFT, 4 runs (212 atoms): 24 to 30 s each on 4 vCPUs (AMD EPYC).", "PBEsol relaxation, in VASP, 10 runs (212 atoms): 563 to 9,984 s each on 32 vCPUs (AMD EPYC, Intel Xeon).", "r²SCAN single point with optical matrix elements, in VASP, 6 runs (212 atoms): 1,900 to 12,733 s each on 32 vCPUs (AMD EPYC).", "PBEsol single point with optical matrix elements, in VASP, 6 runs (212 atoms): 965 to 15,598 s each on 32 vCPUs (AMD EPYC, Intel Xeon).", "LDA single point with optical matrix elements, in VASP, 6 runs (212 atoms): 1,950 to 4,975 s each on 32 vCPUs (AMD EPYC, Intel Xeon)."]}